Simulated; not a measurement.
{"material": "amorphous SiO₂/largely crystalline HfO₂ with an oxide layer of 75% Sr and 25% Nb", "family": "dipole layers between amorphous silica and largely crystalline hafnia", "design": {"dopant": "Nb", "codopant": "Sr", "share": 75}, "added_cations_1e14_per_cm2": {"Nb": 1.81, "Sr": 5.44}, "method": "Learned potentials made this structure. NEP89 quenched the two films, and PET-MAD relaxed them, and then, with every mass set to 25 u, melted the middle of the stack at 5000 K, held it at 3200 K for 4.5 ps, cooled it to 1400 K in 9 ps and then to 100 K, and relaxed it. r²SCAN at 500 eV (PAW, Γ point, dipole correction) then relaxed it for up to 12 steps, towards 0.12 eV/Å. Atoms tagged 0 stayed where the potentials put them, and those tagged 2 moved as one body. The undoped stacks' and crystalline oxides' values were calculated beforehand in the DFT code, with the same PAW files. A threshold shift is the vacuum step of a blank, which is the same stack with a layer of HfO₂, less this stack's.", "check_against_measurements": "This method missed its check: for six elements, differences between mean shifts were 0.32 V off, where 0.25 was allowed and predicting no change gives 0.44. That supports a large change's direction, and not its size. The other quantities are unchecked. No measured shift was compared for Nb. Measured with Sr alone, in other stacks: the most negative of five caps of unknown dose (Kirsch et al., Applied Physics Letters, 2008), whose shifts were 0.25 to 0.6 V in size (Sivasubramani et al., VLSI Symposium 2007).", "limits": "There is no silicon channel, gate metal or fixed charge, and the layer was put at the interface by hand. The potentials have no explicit long-range electrostatics. PET-MAD's energies favour large dipoles more than r²SCAN's do, so it probably exaggerates differences between layers. The slab's free faces can set its gap. The melt's height is fixed by an assumed volume for each oxide, which the added thickness mostly repeats.", "note": "This is one small glass. Its step scatters from glass to glass by 0.6 to 1.2 V, depending on the layer, so only the mean of many is a prediction. A state's shares are as the DFT code divides it among the atoms, and another division would give other shares.", "zero_of_the_shifts": "The blank only adds HfO₂ to HfO₂, which should shift nothing, yet its vacuum step lies 0.26 ± 0.05 V from that of the stack with no layer, for an unknown cause. So the zero of these shifts is unsure by about that much, and those from the blank were mostly more negative than the measured ones.", "threshold_shift_of_all_cells_V": {"mean": -0.974, "standard_error": 0.083, "cells": 128, "mean_from_the_stack_with_no_layer": -0.709}, "r2SCAN": {"vacuum_step_hafnia_less_silica_eV": 2.636, "slab_gap_eV": 1.627, "highest_filled_state_shares": {"O": 0.96, "Si": 0.0, "Hf": 0.04, "Nb": 0.0, "Sr": 0.0}, "lowest_empty_state_shares": {"O": 0.68, "Si": 0.28, "Hf": 0.0, "Nb": 0.0, "Sr": 0.04}, "threshold_shift_V": -4.49, "largest_force_left_eV_per_angstrom": 0.079, "dopants": {"Nb": {"effective_coordination_number": 4.28, "oxygen_bond_angstrom": 1.892, "share_of_its_oxygens_on_Si": 0.11, "share_of_its_oxygens_on_Hf": 0.56}, "Sr": {"effective_coordination_number": 6.2, "oxygen_bond_angstrom": 2.543, "share_of_its_oxygens_on_Si": 0.54, "share_of_its_oxygens_on_Hf": 0.36}}, "Si_O_Si_bridges": 43, "oxygens_on_one_Si": 10, "O_O_bonds": 0}, "structure_from_the_learned_potentials": {"cell_angstrom": [10.5, 10.5, 29.0], "elements": "O O O O O O O O O O Si O O Si O Si O Si Si Si O O Si O Si Si O O O O O O O O O Si Si Si Si O O O O Si Si Si Si O O O O O O Si O Si Si Si O Si Si O O O Si O O O O O O O Hf O O Hf O O O Hf Hf O Hf O Hf Hf Hf Hf O Hf O O Hf O O O Hf Hf Hf O O O O O O O O O O O O Hf Hf O Hf Hf O O O Hf O O Hf O O O O O Hf O O O O O O Hf O O Hf O O O O Hf O Nb O Nb Sr Sr O Sr Sr O O O O O O Sr O O Sr", "tags": "0000001010011001100101110011100000010111111100110101001010111010101111111112112222111122112121221122222111122212112212111111212121221221221122221111111111111111111", "positions_angstrom": [[5.554, 1.892, 6.128], [6.562, 4.452, 5.62], [10.26, 9.547, 7.565], [0.335, 1.472, 8.684], [4.855, 10.169, 7.492], [3.696, 0.195, 5.152], [10.392, 5.879, 13.102], [0.95, 10.071, 5.239], [1.759, 9.209, 12.296], [6.982, 8.707, 7.593], [5.445, 3.518, 6.422], [4.019, 8.817, 13.445], [3.781, 0.391, 11.695], [2.313, 3.588, 6.056], [0.058, 5.784, 7.831], [3.608, 7.202, 9.659], [2.668, 4.944, 12.5], [0.138, 5.9, 6.216], [1.889, 1.726, 8.288], [6.511, 7.015, 16.589], [4.656, 7.613, 8.398], [2.113, 7.054, 8.981], [3.353, 9.36, 12.054], [7.987, 3.745, 9.553], [2.177, 0.62, 5.612], [10.296, 10.442, 8.894], [6.731, 4.015, 11.779], [1.666, 2.042, 11.988], [8.657, 2.263, 11.864], [8.821, 9.131, 5.535], [3.919, 3.954, 5.964], [5.776, 3.847, 8.012], [0.394, 7.495, 5.867], [2.238, 0.575, 7.22], [6.264, 9.827, 5.352], [7.299, 0.13, 10.315], [7.304, 8.705, 5.98], [2.954, 1.754, 11.152], [0.998, 5.883, 9.236], [9.8, 8.254, 11.983], [8.663, 10.417, 9.394], [6.504, 5.845, 9.923], [3.701, 8.393, 10.752], [3.022, 4.587, 11.011], [7.601, 5.665, 6.062], [6.919, 4.729, 8.816], [8.612, 0.884, 12.798], [7.601, 10.34, 11.9], [7.612, 5.646, 7.685], [3.949, 5.753, 10.265], [9.173, 5.46, 5.616], [10.074, 0.219, 12.586], [2.057, 3.175, 7.603], [10.387, 9.056, 6.023], [0.47, 9.696, 10.142], [5.102, 0.3, 6.008], [6.72, 5.654, 11.604], [5.566, 8.991, 8.358], [1.693, 4.61, 9.934], [0.299, 9.536, 11.78], [7.528, 2.911, 10.9], [7.103, 7.134, 5.525], [6.36, 10.002, 16.016], [1.957, 2.213, 5.19], [9.818, 6.611, 11.874], [1.336, 4.87, 5.706], [6.222, 9.495, 9.789], [8.227, 6.333, 11.587], [3.837, 3.16, 10.947], [10.381, 6.428, 10.306], [2.774, 1.376, 9.551], [6.721, 1.636, 10.252], [6.695, 2.532, 19.248], [6.893, 0.556, 18.359], [9.855, 5.873, 18.576], [1.356, 7.236, 22.316], [1.953, 1.081, 16.029], [6.929, 5.617, 17.394], [8.355, 5.871, 23.792], [10.106, 4.571, 23.42], [4.858, 1.987, 22.319], [4.858, 5.868, 23.788], [10.118, 4.467, 20.057], [8.418, 1.934, 20.209], [8.656, 4.354, 17.4], [8.015, 0.639, 16.373], [6.604, 9.82, 23.418], [6.608, 4.575, 23.419], [1.552, 8.985, 15.116], [5.425, 9.854, 17.819], [6.604, 8.347, 22.026], [7.905, 4.371, 19.548], [1.355, 1.985, 22.32], [1.29, 7.641, 20.205], [1.354, 8.676, 23.841], [8.354, 0.618, 23.795], [2.585, 8.316, 18.759], [10.102, 1.044, 19.456], [10.104, 9.822, 23.419], [3.106, 3.097, 22.034], [10.106, 3.097, 22.032], [8.352, 8.677, 23.838], [4.859, 3.428, 23.845], [2.361, 3.737, 15.494], [8.246, 7.143, 20.203], [5.399, 4.322, 19.417], [4.92, 1.869, 20.183], [4.852, 0.618, 23.791], [10.106, 8.347, 22.029], [3.106, 8.348, 22.029], [9.799, 0.984, 17.46], [8.355, 7.235, 22.313], [3.512, 5.072, 19.772], [9.379, 9.721, 15.828], [4.855, 7.236, 22.314], [3.107, 4.571, 23.421], [1.352, 1.809, 20.241], [1.356, 5.867, 23.789], [0.701, 8.156, 17.62], [6.592, 6.062, 19.536], [7.535, 2.693, 17.275], [6.23, 7.872, 17.99], [9.991, 7.849, 19.357], [1.609, 10.338, 18.62], [8.356, 3.428, 23.845], [3.571, 8.819, 16.943], [10.103, 5.819, 21.833], [9.457, 9.69, 19.419], [8.356, 1.985, 22.32], [4.017, 9.571, 19.469], [1.355, 3.425, 23.848], [3.098, 0.57, 21.834], [7.731, 7.358, 15.609], [3.106, 5.82, 21.834], [10.101, 0.569, 21.835], [3.176, 1.0, 19.553], [4.855, 8.676, 23.842], [6.603, 0.57, 21.834], [0.707, 10.174, 16.688], [4.819, 6.741, 20.235], [1.352, 0.617, 23.793], [6.607, 5.82, 21.831], [6.608, 3.098, 22.031], [3.104, 9.823, 23.419], [3.049, 3.301, 18.241], [3.183, 8.128, 15.218], [5.176, 7.063, 15.596], [3.301, 2.422, 16.507], [4.322, 4.893, 14.366], [8.438, 7.604, 9.34], [10.121, 3.269, 18.502], [0.842, 3.65, 13.648], [6.507, 8.542, 13.93], [9.797, 4.788, 15.909], [2.46, 6.497, 15.249], [4.819, 2.78, 15.615], [4.143, 0.953, 17.731], [3.054, 6.378, 18.376], [8.133, 1.132, 14.277], [1.39, 5.003, 17.259], [5.827, 6.377, 12.648], [1.519, 4.689, 20.025], [10.096, 7.238, 15.298]]}, "structure_after_r2SCAN": {"cell_angstrom": [10.5, 10.5, 29.0], "elements": "O O O O O O O O O O Si O O Si O Si O Si Si Si O O Si O Si Si O O O O O O O O O Si Si Si Si O O O O Si Si Si Si O O O O O O Si O Si Si Si O Si Si O O O Si O O O O O O O Hf O O Hf O O O Hf Hf O Hf O Hf Hf Hf Hf O Hf O O Hf O O O Hf Hf Hf O O O O O O O O O O O O Hf Hf O Hf Hf O O O Hf O O Hf O O O O O Hf O O O O O O Hf O O Hf O O O O Hf O Nb O Nb Sr Sr O Sr Sr O O O O O O Sr O O Sr", "tags": "0000001010011001100101110011100000010111111100110101001010111010101111111112112222111122112121221122222111122212112212111111212121221221221122221111111111111111111", "positions_angstrom": [[5.554, 1.892, 6.128], [6.562, 4.452, 5.62], [10.26, 9.547, 7.565], [0.335, 1.472, 8.684], [4.855, 10.169, 7.492], [3.696, 0.195, 5.152], [10.41, 5.659, 12.938], [0.95, 10.071, 5.239], [1.932, 9.346, 12.163], [6.982, 8.707, 7.593], [5.445, 3.518, 6.422], [4.239, 8.797, 13.252], [3.99, 0.442, 11.582], [2.313, 3.588, 6.056], [0.058, 5.784, 7.831], [3.603, 7.213, 9.63], [2.712, 4.907, 12.411], [0.138, 5.9, 6.216], [1.889, 1.726, 8.288], [6.766, 6.81, 16.244], [4.656, 7.613, 8.398], [2.095, 7.077, 8.971], [3.524, 9.425, 11.957], [8.017, 3.736, 9.48], [2.177, 0.62, 5.612], [10.296, 10.442, 8.894], [6.891, 4.045, 11.758], [1.782, 2.011, 11.86], [8.79, 2.231, 11.693], [8.821, 9.131, 5.535], [3.919, 3.954, 5.964], [5.776, 3.847, 8.012], [0.394, 7.495, 5.867], [2.238, 0.575, 7.22], [6.264, 9.827, 5.352], [7.317, 0.166, 10.283], [7.304, 8.705, 5.98], [3.095, 1.755, 11.067], [0.998, 5.89, 9.227], [10.027, 8.191, 12.068], [8.654, 10.461, 9.32], [6.553, 5.854, 9.908], [3.766, 8.454, 10.632], [3.053, 4.574, 10.929], [7.601, 5.665, 6.062], [6.919, 4.729, 8.816], [8.746, 0.894, 12.684], [7.706, 10.332, 11.83], [7.612, 5.646, 7.685], [3.956, 5.756, 10.181], [9.173, 5.46, 5.616], [10.192, 0.225, 12.472], [2.057, 3.175, 7.603], [10.387, 9.056, 6.023], [0.431, 9.601, 10.091], [5.102, 0.3, 6.008], [6.776, 5.679, 11.58], [5.566, 8.991, 8.358], [1.705, 4.605, 9.871], [0.43, 9.511, 11.755], [7.608, 2.917, 10.848], [7.103, 7.134, 5.525], [6.649, 9.835, 15.735], [1.957, 2.213, 5.19], [9.858, 6.576, 11.847], [1.336, 4.87, 5.706], [6.252, 9.516, 9.764], [8.223, 6.503, 11.588], [3.923, 3.181, 10.808], [10.343, 6.417, 10.25], [2.85, 1.355, 9.477], [6.727, 1.664, 10.242], [6.973, 2.426, 18.942], [7.188, 0.406, 18.062], [10.127, 5.753, 18.164], [1.645, 7.151, 21.917], [2.194, 0.803, 15.446], [7.184, 5.411, 17.018], [8.645, 5.786, 23.393], [10.395, 4.486, 23.022], [5.148, 1.902, 21.92], [5.148, 5.783, 23.389], [10.404, 4.345, 19.712], [8.733, 1.834, 19.82], [8.936, 4.194, 17.064], [8.264, 0.516, 16.168], [6.893, 9.735, 23.019], [6.898, 4.49, 23.02], [1.765, 8.723, 14.788], [5.735, 9.673, 17.552], [6.894, 8.262, 21.627], [8.19, 4.262, 19.191], [1.644, 1.9, 21.922], [1.572, 7.519, 19.826], [1.644, 8.591, 23.442], [8.643, 0.533, 23.397], [2.872, 8.205, 18.415], [10.411, 0.931, 19.08], [10.393, 9.737, 23.02], [3.396, 3.012, 21.636], [10.396, 3.012, 21.634], [8.642, 8.592, 23.439], [5.149, 3.342, 23.447], [2.64, 3.524, 15.21], [8.521, 7.042, 19.803], [5.641, 4.221, 19.047], [5.198, 1.758, 19.774], [5.142, 0.533, 23.392], [10.395, 8.262, 21.63], [3.395, 8.263, 21.63], [10.116, 0.918, 17.057], [8.645, 7.15, 21.915], [3.818, 5.034, 19.484], [9.588, 9.568, 15.501], [5.144, 7.151, 21.916], [3.396, 4.486, 23.022], [1.624, 1.726, 19.851], [1.646, 5.782, 23.39], [0.987, 8.038, 17.275], [6.879, 5.953, 19.172], [7.768, 2.559, 16.967], [6.542, 7.678, 17.641], [10.272, 7.718, 18.99], [1.901, 10.258, 18.195], [8.646, 3.343, 23.447], [3.841, 8.648, 16.61], [10.392, 5.734, 21.435], [9.764, 9.568, 18.932], [8.645, 1.9, 21.922], [4.292, 9.467, 19.087], [1.645, 3.34, 23.45], [3.388, 0.484, 21.436], [7.968, 7.145, 15.238], [3.395, 5.735, 21.436], [10.391, 0.484, 21.437], [3.436, 0.998, 19.073], [5.145, 8.591, 23.443], [6.892, 0.485, 21.436], [0.926, 10.001, 16.322], [5.099, 6.679, 19.841], [1.642, 0.532, 23.394], [6.897, 5.734, 21.432], [6.898, 3.013, 21.633], [3.394, 9.738, 23.02], [3.257, 2.809, 17.825], [3.411, 7.901, 14.951], [5.406, 6.891, 15.308], [3.557, 2.04, 16.002], [4.519, 4.688, 14.161], [8.445, 7.652, 9.362], [10.393, 3.152, 18.151], [0.922, 3.515, 13.604], [6.737, 8.493, 13.739], [10.107, 4.534, 15.567], [2.695, 6.267, 15.009], [5.007, 2.413, 14.989], [4.476, 0.72, 17.238], [3.319, 6.241, 18.024], [8.316, 1.216, 14.146], [1.715, 4.694, 17.014], [5.771, 6.356, 12.529], [1.817, 4.557, 19.614], [10.354, 7.034, 15.146]]}, "run_times": ["melt and quench of 2 cells with the learned potential PET-MAD, 64 runs (163 atoms): 3,030 to 8,620 s each on 4 vCPUs (AMD EPYC, Intel Xeon).", "r²SCAN relaxation, 128 runs (163 atoms): 146 to 1,236 s each on 16 vCPUs (AMD EPYC, Intel Xeon).", "HSE06 single point, 4 runs (163 atoms): 432 to 804 s each on 16 vCPUs (AMD EPYC)."]}